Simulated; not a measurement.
{"fragment": "NiCp", "formula": "NiC5H5", "abbreviations": {"Cp": "cyclopentadienyl, C5H5"}, "face": "NiSi₂(111)", "about": "Part of a network of reactions for the thermal atomic layer deposition of NiSi2 on itself. The slab was cut from the crystal at rev-vdW-DF2's lattice (a = 5.437 Å), and is 10.9 Å thick, with its lowest 50% of atoms held and Si outermost. In rev-vdW-DF2 it had the lowest surface energy of 18 endings of 9 low-index faces that aren't polar, each in its smallest cell, at chemical potentials midway between those of the film's equilibria with its two neighbouring solids. In rev-vdW-DF2's tests of this slab with Cl, CO and an adatom, a finer k-mesh than the energies' moved an energy of adsorption by up to 0.02 eV (2.5%), a wider cell (where the site was the same) by 0.009 eV (1.1%), and more held layers by 0.01 eV (1.2%), where the percentages are of those energies' mean size.", "method": "Plane-wave PAW DFT. rev-vdW-DF2 made the structures and vibrations, from starts that learned potentials proposed, and r²SCAN+rVV10, optB88-vdW and RPBE are single points on those structures. optB88-vdW is close kin to rev-vdW-DF2, so their agreement shows little, and RPBE has no dispersion, so it binds large fragments too weakly. A star marks what is adsorbed. Each fragment is alone in its cell on a clean face, where a film that grows is crowded and rough. Energies are electronic, with no zero-point energy unless they say so. The slab is Ni36Si72, with its lowest 54 atoms held, in a cell of 1.15 nm² by 27.5 Å, with a dipole correction. Its k-mesh is 2×2 shifted for structures and 3×3 shifted for energies, which are extrapolated from a Gaussian smearing of 0.2 eV. Each energy had a search for lower electronic states. rev-vdW-DF2's also tested for a magnet, and the other methods have spin only where it found one. Free molecules and solids were relaxed in rev-vdW-DF2 too, in cells and meshes of their own, and each method has one cutoff for them and the slab. Atoms count as bonded within 1.22 times the sum of their covalent radii plus 0.1 Å, and hollows of different stacking aren't told apart. Wavenumbers are with the slab held still, so by the reduced mass the stretch of a bond to one of its atoms is too low, by up to about half where that atom is much the lighter.", "search": "The learned potential PET-MAD relaxed 112 starts, which were made by docking it at random sites. It then tried 96 changes to the lowest. Another learned potential relaxed 144 more starts. DFT relaxed 4 of the proposed structures.", "known_errors": ["Against 9 binding energies of H, O and small molecules on Ru, Rh and Ir, derived from measurements, the mean absolute error was 0.33 eV (29% of the mean size) in rev-vdW-DF2, 0.49 (43%) in r²SCAN+rVV10, 0.33 (29%) in optB88-vdW and 0.29 (25%) in RPBE. In rev-vdW-DF2, all of them were too strong. RPBE's error is mostly that of NH₃ and two alkanes, which it binds too weakly or not at all. In rev-vdW-DF2, 7 differences between them of over 0.2 eV (0.61 on average) were 25% off, and 100% had the right sign. So rev-vdW-DF2 missed our pass mark (0.2 eV and 25%, with differences under 50% off and 85% right in sign). Trends between faces are barely tested. No measured case had a halogen, a precursor or a large ligand, or was on Mo or a compound.", "In all 26 whole reactions that were checked against tabulated enthalpies (of metal halides, carbonyls and RuO₄), all four methods put the way from the gaseous precursor to the film too far uphill, by a mean 1.6 to 1.9 eV a molecule (47% to 57% of the mean size). Their spread doesn't show this error, and how it's shared among the steps is unknown.", "A random 75 early fragments were searched again, about three times as hard and from another seed. In rev-vdW-DF2 that found a state over 0.1 eV lower (3% of a mean formation energy) in 6 of them, by at most 0.8 eV. The larger ones among them had had about 50 to 65 starts on PET-MAD, where later ones have 112."], "formation_energy_eV": {"reaction": "Ni(solid) + 5 CH4(g) → Ni(Cp)* + 7.5 H2(g)", "rev-vdW-DF2": 4.63, "r²SCAN+rVV10": 5.27, "optB88-vdW": 4.64, "RPBE": 5.94, "range": "1.31 eV, 26% of their mean size (0.64 eV without RPBE)", "signs": "agree"}, "in_rev-vdW-DF2": {"bonded": "Ni to 3 Ni and 4 Si; C to 1 Si", "bonds_to_the_slab_Å": {"Ni1–Si(s)": [2.26, 2.3, 2.3, 2.4], "Ni1–Ni(s)": [2.58, 2.65, 2.65], "C2–Si(s)": [2.01]}, "own_bonds_Å": {"C2–C4": 1.47, "C4–C6": 1.37, "Ni1–C8": 2.29, "C6–C8": 1.45, "Ni1–C10": 2.12, "C2–C10": 1.5, "C8–C10": 1.41}, "bader_charge_e": -0.64, "bader_charges_e": {"Ni1": -0.12, "C2": -0.49, "C4": -0.05, "C6": -0.03, "C8": -0.09, "C10": -0.12}, "work_function_eV": {"clean": 4.74, "with_it": 4.32}, "d_band_centre_of_the_bonded_atoms_when_clean_eV": -2.67, "largest_move_of_a_slab_atom_Å": 0.17, "poses_and_their_eV_above_it_on_the_structures_mesh": [["Ni to 3 Ni and 4 Si; C to 1 Si", 0.0], ["Ni to 1 Ni and 3 Si", 0.03], ["Ni to 3 Ni and 4 Si; C to 1 Si (×3)", 0.5]], "structure_Å": "Ni1 0.00 0.00 0.67; C2 0.02 -2.50 2.17; H3 0.69 -3.33 2.41; C4 -1.38 -2.54 2.60; H5 -2.01 -3.42 2.55; C6 -1.79 -1.27 2.95; H7 -2.80 -0.98 3.22; C8 -0.67 -0.36 2.83; H9 -0.65 0.66 3.21; C10 0.46 -1.10 2.43; H11 1.50 -0.82 2.59; Si(s) 0.00 -0.06 -1.59; Ni(s) -1.90 -1.18 -0.75; Ni(s) 1.90 -1.18 -0.74; Ni(s) 0.00 2.16 -0.74; Si(s) -0.01 -2.35 0.16; Si(s) -1.95 1.06 0.06; Si(s) 1.94 1.07 0.07"}, "run_times": ["a search for a fragment's poses with the learned potential PET-MAD (119 atoms): 1,208 s on 16 vCPUs (AMD EPYC).", "relaxations with a learned potential, and not DFT (119 atoms): 16 s on one shared H100.", "rev-vdW-DF2 relaxation of a slab, 5 runs (108 to 119 atoms): 33 to 427 s each on 16 vCPUs (AMD EPYC).", "rev-vdW-DF2 single point on a slab, with a search for lower electronic states, 4 runs (108 to 119 atoms): 26 to 549 s each on 16 vCPUs (AMD EPYC).", "r²SCAN+rVV10 single point on a slab, with a search for lower electronic states, 2 runs (108 to 119 atoms): 128 to 299 s each on 16 vCPUs (AMD EPYC).", "optB88-vdW single point on a slab, with a search for lower electronic states, 2 runs (108 to 119 atoms): 47 to 92 s each on 16 vCPUs (AMD EPYC).", "RPBE single point on a slab, with a search for lower electronic states, 2 runs (108 to 119 atoms): 45 to 79 s each on 16 vCPUs (AMD EPYC).", "rev-vdW-DF2 force constants of an adsorbate by finite differences in the DFT code, 2 runs (119 atoms): 738 to 1,001 s each on 16 vCPUs (AMD EPYC)."]}